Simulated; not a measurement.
{"formula": "CaO", "space_group": "Fm-3m", "property": "band gap under pressure", "method": {"name": "r²SCAN, from cells of slightly less and more volume with the shape and atoms relaxed, at 0 K", "program": "dft", "known_error": "In our tests of r²SCAN on nine mostly stiff crystals without moments, the gap's dE/d ln V was on average 1.0 eV from the measured one and its dE/dP 7 meV per GPa, though a soft crystal's error per GPa can be many times that."}, "notes": ["The remaining notes are on the crystal's structure and ground state.", "The gap in r²SCAN is typically 20 to 30% too narrow, by our tests."], "caution": "Some of these results are doubtful; see the notes after them.", "values": {"gap_slope_with_pressure_meV_per_GPa": -2.0, "gap_slope_with_log_volume_eV": 0.23, "least_direct_gap_slope_with_log_volume_eV": 0.47, "hydrostatic_bulk_modulus_GPa": 117}, "measured": ["The measured bulk modulus is 113 GPa (quoted by Toher et al., arXiv:1611.05714, 2016).", "Crystals usually soften as they warm, so a modulus that is measured at room temperature tends to lie below the true one at 0 K.", "Measured: bulk modulus 113 GPa.", "Measured: bulk modulus 114.7 GPa (lime, 298 K, adiabatic, from single-crystal constants).", "Measured: bulk modulus 111 GPa (300 K)."], "structure": {"cell": {"a": 4.795}, "sites": [["Ca", "4a", 0, 0, 0], ["O", "4b", 0.5, 0.5, 0.5]], "relaxed_in": "r²SCAN", "starting_structure": "a measured one from the Crystallography Open Database"}, "ground_state": {"method": "r²SCAN", "program": "dft", "energy_above_hull_meV_per_atom": 0, "band_gap_eV": 4.2, "magnetic_order": "none"}, "notes_on_the_results": {"notes": ["With 2% less and more volume (steps of 0.02 in ln V), and the shape and atoms relaxed, the pressure changes by +2.44 and −2.24 GPa, which is a bulk modulus of 117 GPa.", "The r²SCAN gap changes by −6 meV when squeezed and by +4 meV when stretched, so dE/d ln V is 0.23 eV and dE/dP is −2.0 meV per GPa.", "The least direct gap changes by −11 meV when squeezed and by +8 meV when stretched, so its dE/d ln V is 0.47 eV and its dE/dP is −4.0 meV per GPa.", "A slope of under 1 eV in the volume is within the method's error, so even its sign is unsure."]}, "run_times": {"this_property": ["r²SCAN relaxation in a fixed cell, 3 runs (2 atoms, 11×11×11 k-mesh, 1 step): 4 s each on 4 vCPUs (Intel Xeon), summing to 12 s.", "r²SCAN single point with band energies, 3 runs (2 atoms, 7×7×7 k-mesh, bands at 48 k-points): 2 s each on 4 vCPUs (Intel Xeon), summing to 6 s.", "Together these used 72 vCPU-seconds."]}}